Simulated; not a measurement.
{"formula": "Ca2AgZn3Sn4", "space_group": "P-4m2", "property": "Mössbauer parameters", "of": {"nucleus": "119Sn"}, "method": {"name": "r²SCAN", "program": "dft", "known_error": "In our tests its isomer shifts missed 27 measured ones by 0.12 mm/s on average, and its splittings were typically a quarter off, and too large for tin(II)."}, "notes": ["The parameters are for atoms at rest. Velocities are for the γ ray of 23.87 keV. The splitting has the sign of eQVzz, for the excited level's tabulated quadrupole moment Q of −132 mb (Stone, IAEA, INDC(NDS)-0833, 2021). A site's number counts its element's sites in the structure's order.", "The isomer shift is against CaSnO₃ or SnO₂, from the density at the nucleus by a straight line that is fitted to the measured shifts of 27 sites. How well it ranks similar crystals hasn't been tested.", "Spin–orbit coupling is left out, which can move the gradients at and beside Sn. In our tests it moved some heavy elements' by next to nothing, and Bi's in Bi₂Se₃ by over half.", "The remaining notes are on the crystal's structure and ground state.", "r²SCAN puts grey tin, the reference for Sn, about 0.1 eV per atom too far below white tin, the metal (against the real difference in Mehl et al., arXiv:2010.07168). So a metal's formation energy can be about 0.1 eV too high for each Sn atom, as our fit to measured intermetallics also finds, with a wide scatter. That changes its energy above the hull only where elemental Sn is a competing phase."], "values": {"sites": {"Sn1": {"isomer_shift_mm_per_s": 2.3, "quadrupole_splitting_mm_per_s": 1.15, "Vzz_1e21_V_per_m2": -13.9, "asymmetry": 0, "Vzz_axis": "along c"}, "Sn2": {"isomer_shift_mm_per_s": 2.3, "quadrupole_splitting_mm_per_s": 1.22, "Vzz_1e21_V_per_m2": -14.8, "asymmetry": 0, "Vzz_axis": "along c"}, "Sn3": {"isomer_shift_mm_per_s": 1.75, "quadrupole_splitting_mm_per_s": -0.18, "Vzz_1e21_V_per_m2": 2.07, "asymmetry": 0.52, "Vzz_axis": "at right angles to c"}}, "mean_isomer_shift_mm_per_s": 2.03}, "structure": {"cell": {"a": 4.513, "c": 11.572}, "sites": [["Ca", "2g", 0, 0.5, 0.2364], ["Ag", "1a", 0, 0, 0], ["Zn", "1b", 0.5, 0.5, 0], ["Zn", "2g", 0, 0.5, 0.6409], ["Sn", "1c", 0.5, 0.5, 0.5], ["Sn", "1d", 0, 0, 0.5], ["Sn", "2g", 0, 0.5, 0.8623]], "relaxed_in": "r²SCAN", "starting_structure": "a calculated one from the Alexandria database"}, "ground_state": {"method": "r²SCAN", "program": "dft", "energy_above_hull_meV_per_atom": 50, "magnetic_order": "none"}, "notes_on_the_results": {"notes": ["At Sn3, a coarser mesh of k-points changes the quadrupole splitting by 0.01 mm/s.", "By Löwdin's projections, Sn1's valence shell holds 1.64 s and 3.17 p electrons, of which the p orbital along the axis of Vzz holds 1.29 electrons, and the two across it 0.94 each on average; Sn2's valence shell holds 1.64 s and 3.17 p electrons, of which the p orbital along the axis of Vzz holds 1.30 electrons, and the two across it 0.93 each on average; Sn3's valence shell holds 1.55 s and 3.75 p electrons, of which the p orbital along the axis of Vzz holds 1.26 electrons, and the two across it 1.25 each on average. These counts move charge from anions to cations, so they compare only between sites with like neighbours, and to about 0.03 electron. In our tests such counts followed large changes of a gradient, but not always those of about 10%. In a few test crystals an s electron was worth about +3.6 mm/s of shift, and a p electron −0.4."]}, "run_times": {"this_property": ["r²SCAN single point with electric field gradients (10 atoms, 1,620 k-points): 26 s on 16 vCPUs (AMD EPYC).", "r²SCAN single point with electric field gradients (10 atoms, 784 k-points): 50 s on 4 vCPUs (AMD EPYC).", "r²SCAN single point (10 atoms, 384 k-points): 45 s on 4 vCPUs (AMD EPYC).", "Together these used 13 vCPU-minutes."]}}